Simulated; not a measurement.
{"material": "ZnSe₀.₈₇₅Te₀.₁₂₅/AlP₀.₈₇₅Sb₀.₁₂₅ on Ge(110)", "family": "junctions between semiconductors of different families", "design": {"substrate": "Ge", "face": "110", "first": "ZnSe0.875Te0.125", "second": "AlP0.875Sb0.125"}, "junction": "ZnSe₀.₈₇₅Te₀.₁₂₅/AlP₀.₈₇₅Sb₀.₁₂₅ on Ge(110)", "substrate": "Ge", "face": "110", "method": "VASP. Each layer is strained to the substrate's lattice and relaxed in r²SCAN+rVV10. Its band edges are HSE06's, plus the shift that spin–orbit coupling gives the valence edge in r²SCAN. A superlattice of the two, relaxed in r²SCAN, lines them up. An alloy's conduction edge is the centre of its lowest unfolded valley. Its valence edge comes from the centre of its cell's three top levels, split again by the standard three-band formula, with its parents' calculated splitting under this strain and the cell's own strength of spin–orbit coupling.", "check_against_measurements": {"summary": "Against 14 measured junctions between families, the barrier for holes missed by 0.38 eV on average and by up to 0.75. Ten have germanium or its tin alloy as one side, six of them from one laboratory, and all ten steps came out too large in size. Only two join a III–V to a II–VI, and both came out about 0.2 eV too small. The other two, with silicon and copper chloride, came out 0.6 eV too small, and silicon-rich layers were left out of these rules after that was seen. Ten were measured on (001), where the offset depends on the interface's make-up, and all were calculated on (110). Barriers for electrons missed by 0.34 on average, their changes were no better than predicting none, and the gaps weren't scored.", "properties": {"barrier for holes": {"bar": "missed, with values 0.38 eV off on average against a bar of 0.34, though its error in a change is 0.17 where predicting no change has 0.49", "least_change_taken_as_resolved": "0.65 eV"}}, "failed": {"barrier for electrons": "an error in a change of 0.34 eV, against a bar of 0.17 and 0.33 for predicting no change"}}, "limits": "The atoms are at rest and the interfaces abrupt. Each layer is taken as coherent and uniform, whether or not it could be grown so. This method's gaps are mostly too small, by up to about 0.3 eV in cubic III–V compounds, 0.5 in cubic II–VI ones and 0.9 in ZnO, so it can close a narrow gap that is really open. Real interfaces between families mix and dope each other, which is left out. Against the centre of the top levels in cells of 256 atoms, in r²SCAN without spin–orbit coupling, an alloy's valence edge was mostly within 0.04 eV, but up to 0.12 too low in alloys of very unlike anions, whose highest, partly localised level lay up to 0.18 above it. The small cell also mixes the valleys, so the conduction edge can lie 0.3 eV above the cell's lowest level, and is then uncertain by about 0.1.", "definition": "A barrier is the step in energy that a carrier meets in passing from the first layer into the second, as the mean of the superlattice's two interfaces. For electrons it is the second layer's conduction edge less the first's, and for holes the first layer's valence edge less the second's.", "barriers_eV": {"HSE06": {"electrons": -0.131, "holes": -0.366}, "HSE06 with spin–orbit coupling": {"electrons": -0.131, "holes": -0.268}}, "alignment_as_calculated": "of type I, with both carriers in the second layer, though its smaller barrier is near enough to zero for the method's error to change the type", "first_layer": {"material": "ZnSe0.875Te0.125", "cell": "one special quasirandom structure of 32 atoms", "unstrained_a_by_Vegards_law_A": 5.702, "mean_strain_in_plane_percent": -0.91, "strain_along_growth_axis_percent": 0.72, "mean_tensile_stress_in_plane_GPa": -1.2, "mean_bond_lengths_A": {"Zn–Se": 2.445, "Zn–Te": 2.575}, "band_gap_eV": {"HSE06": 2.231, "HSE06 with spin–orbit coupling": 2.082}, "HSE06_valleys_above_conduction_edge_eV": {"Γ": [0.0], "L": [1.2, 1.19, 1.06, 1.05], "X": [1.32, 1.32, 1.24], "Δ": [1.43, 1.42, 1.34]}, "splitting_of_top_two_valence_bands_from_its_parents_under_this_strain_eV": 0.063, "small_cells_own_highest_level_above_the_valence_edge_eV": 0.014, "structure_before_relaxing": {"cell_A": [[7.99, 0.0, 0.0], [0.0, 11.3, 0.0], [0.0, 0.0, 8.108]], "symbols": ["Zn", "Se", "Zn", "Se", "Zn", "Se", "Zn", "Se", "Zn", "Se", "Zn", "Se", "Zn", "Se", "Zn", "Se", "Zn", "Se", "Zn", "Se", "Zn", "Te", "Zn", "Se", "Zn", "Se", "Zn", "Se", "Zn", "Se", "Zn", "Te"], "positions_A": [[0.0, 0.0, 1.014], [0.0, 1.412, 3.041], [1.998, 2.825, 3.041], [1.998, 4.238, 1.014], [0.0, 0.0, 5.068], [0.0, 1.412, 7.095], [1.998, 2.825, 7.095], [1.998, 4.238, 5.068], [0.0, 5.65, 1.014], [0.0, 7.062, 3.041], [1.998, 8.475, 3.041], [1.998, 9.888, 1.014], [0.0, 5.65, 5.068], [0.0, 7.062, 7.095], [1.998, 8.475, 7.095], [1.998, 9.888, 5.068], [3.995, 0.0, 1.014], [3.995, 1.412, 3.041], [5.993, 2.825, 3.041], [5.993, 4.238, 1.014], [3.995, 0.0, 5.068], [3.995, 1.412, 7.095], [5.993, 2.825, 7.095], [5.993, 4.238, 5.068], [3.995, 5.65, 1.014], [3.995, 7.062, 3.041], [5.993, 8.475, 3.041], [5.993, 9.888, 1.014], [3.995, 5.65, 5.068], [3.995, 7.062, 7.095], [5.993, 8.475, 7.095], [5.993, 9.888, 5.068]]}, "structure_after_relaxing": {"cell_A": [[7.99, 0.0, 0.0], [0.0, 11.3, 0.0], [0.0, 0.0, 8.122]], "symbols": ["Zn", "Se", "Zn", "Se", "Zn", "Se", "Zn", "Se", "Zn", "Se", "Zn", "Se", "Zn", "Se", "Zn", "Se", "Zn", "Se", "Zn", "Se", "Zn", "Te", "Zn", "Se", "Zn", "Se", "Zn", "Se", "Zn", "Se", "Zn", "Te"], "positions_A": [[0.008, 0.005, 1.02], [0.016, 1.432, 3.028], [1.992, 2.859, 3.038], [1.984, 4.257, 1.035], [0.087, 0.091, 5.075], [0.015, 1.432, 7.127], [1.91, 2.943, 7.115], [1.983, 4.263, 5.058], [0.012, 5.656, 1.023], [0.022, 7.022, 3.031], [1.986, 8.456, 3.042], [1.98, 9.85, 1.03], [-0.001, 5.68, 5.068], [0.017, 7.03, 7.122], [1.998, 8.476, 7.111], [1.974, 9.847, 5.062], [3.991, -0.074, 1.103], [3.982, 1.442, 3.022], [6.002, 2.836, 3.046], [6.006, 4.258, 1.034], [3.9, 0.009, 4.978], [3.983, 1.43, 7.122], [6.082, 2.92, 7.106], [6.008, 4.26, 5.057], [3.983, 5.637, 1.016], [3.976, 7.025, 3.032], [6.006, 8.371, 2.957], [6.013, 9.856, 1.032], [3.996, 5.656, 5.077], [3.975, 7.025, 7.122], [5.989, 8.399, 7.198], [6.01, 9.851, 5.063]]}}, "second_layer": {"material": "AlP0.875Sb0.125", "cell": "one special quasirandom structure of 32 atoms", "unstrained_a_by_Vegards_law_A": 5.551, "mean_strain_in_plane_percent": 1.78, "strain_along_growth_axis_percent": -1.07, "mean_tensile_stress_in_plane_GPa": 3.2, "mean_bond_lengths_A": {"Al–P": 2.402, "Al–Sb": 2.595}, "band_gap_eV": {"HSE06": 1.735, "HSE06 with spin–orbit coupling": 1.684}, "HSE06_valleys_above_conduction_edge_eV": {"X": [0.02, 0.0, 0.04], "Δ": [0.15, 0.16, 0.17], "L": [0.94, 0.88, 1.19, 1.15], "Γ": [1.31]}, "splitting_of_top_two_valence_bands_from_its_parents_under_this_strain_eV": 0.164, "small_cells_own_highest_level_above_the_valence_edge_eV": 0.095, "structure_before_relaxing": {"cell_A": [[7.99, 0.0, 0.0], [0.0, 11.3, 0.0], [0.0, 0.0, 7.767]], "symbols": ["Al", "P", "Al", "P", "Al", "P", "Al", "P", "Al", "P", "Al", "P", "Al", "P", "Al", "P", "Al", "P", "Al", "P", "Al", "Sb", "Al", "P", "Al", "P", "Al", "P", "Al", "P", "Al", "Sb"], "positions_A": [[0.0, 0.0, 0.971], [0.0, 1.412, 2.913], [1.998, 2.825, 2.913], [1.998, 4.238, 0.971], [0.0, 0.0, 4.855], [0.0, 1.412, 6.797], [1.998, 2.825, 6.797], [1.998, 4.238, 4.855], [0.0, 5.65, 0.971], [0.0, 7.062, 2.913], [1.998, 8.475, 2.913], [1.998, 9.888, 0.971], [0.0, 5.65, 4.855], [0.0, 7.062, 6.797], [1.998, 8.475, 6.797], [1.998, 9.888, 4.855], [3.995, 0.0, 0.971], [3.995, 1.412, 2.913], [5.993, 2.825, 2.913], [5.993, 4.238, 0.971], [3.995, 0.0, 4.855], [3.995, 1.412, 6.797], [5.993, 2.825, 6.797], [5.993, 4.238, 4.855], [3.995, 5.65, 0.971], [3.995, 7.062, 2.913], [5.993, 8.475, 2.913], [5.993, 9.888, 0.971], [3.995, 5.65, 4.855], [3.995, 7.062, 6.797], [5.993, 8.475, 6.797], [5.993, 9.888, 4.855]]}, "structure_after_relaxing": {"cell_A": [[7.99, 0.0, 0.0], [0.0, 11.3, 0.0], [0.0, 0.0, 7.766]], "symbols": ["Al", "P", "Al", "P", "Al", "P", "Al", "P", "Al", "P", "Al", "P", "Al", "P", "Al", "P", "Al", "P", "Al", "P", "Al", "Sb", "Al", "P", "Al", "P", "Al", "P", "Al", "P", "Al", "Sb"], "positions_A": [[0.01, -0.01, 0.982], [0.024, 1.463, 2.888], [1.991, 2.849, 2.888], [1.976, 4.292, 0.998], [0.133, 0.115, 4.852], [0.029, 1.464, 6.826], [1.871, 2.967, 6.814], [1.977, 4.287, 4.827], [0.02, 5.64, 0.992], [0.024, 7.035, 2.892], [1.973, 8.43, 2.904], [1.976, 9.858, 0.992], [0.002, 5.667, 4.833], [0.023, 7.033, 6.816], [1.996, 8.456, 6.805], [1.956, 9.852, 4.832], [3.997, -0.136, 1.098], [3.972, 1.463, 2.87], [6.001, 2.823, 2.911], [6.016, 4.285, 0.995], [3.838, -0.012, 4.703], [3.983, 1.46, 6.816], [6.134, 2.937, 6.793], [6.017, 4.287, 4.827], [3.975, 5.614, 0.973], [3.97, 7.031, 2.894], [6.011, 8.312, 2.792], [6.021, 9.851, 0.999], [3.995, 5.64, 4.855], [3.97, 7.032, 6.818], [5.991, 8.34, 6.93], [6.012, 9.876, 4.844]]}}, "superlattice_before_relaxing": {"cell_A": [[7.99, 0.0, 0.0], [0.0, 11.3, 0.0], [0.0, 0.0, 31.776]], "symbols": ["Zn", "Se", "Zn", "Se", "Zn", "Se", "Zn", "Se", "Zn", "Se", "Zn", "Se", "Zn", "Se", "Zn", "Se", "Zn", "Se", "Zn", "Se", "Zn", "Te", "Zn", "Se", "Zn", "Se", "Zn", "Se", "Zn", "Se", "Zn", "Te", "Zn", "Se", "Zn", "Se", "Zn", "Se", "Zn", "Se", "Zn", "Se", "Zn", "Se", "Zn", "Se", "Zn", "Se", "Zn", "Se", "Zn", "Se", "Zn", "Te", "Zn", "Se", "Zn", "Se", "Zn", "Se", "Zn", "Se", "Zn", "Te", "Al", "P", "Al", "P", "Al", "P", "Al", "P", "Al", "P", "Al", "P", "Al", "P", "Al", "P", "Al", "P", "Al", "P", "Al", "Sb", "Al", "P", "Al", "P", "Al", "P", "Al", "P", "Al", "Sb", "Al", "P", "Al", "P", "Al", "P", "Al", "P", "Al", "P", "Al", "P", "Al", "P", "Al", "P", "Al", "P", "Al", "P", "Al", "Sb", "Al", "P", "Al", "P", "Al", "P", "Al", "P", "Al", "Sb"], "positions_A": [[0.008, 0.005, 1.02], [0.016, 1.432, 3.028], [1.992, 2.859, 3.038], [1.984, 4.257, 1.035], [0.087, 0.091, 5.075], [0.015, 1.432, 7.127], [1.91, 2.943, 7.115], [1.983, 4.263, 5.058], [0.012, 5.656, 1.023], [0.022, 7.022, 3.031], [1.986, 8.456, 3.042], [1.98, 9.85, 1.03], [7.989, 5.68, 5.068], [0.017, 7.03, 7.122], [1.998, 8.476, 7.111], [1.974, 9.847, 5.062], [3.991, 11.226, 1.103], [3.982, 1.442, 3.022], [6.002, 2.836, 3.046], [6.006, 4.258, 1.034], [3.9, 0.009, 4.978], [3.983, 1.43, 7.122], [6.082, 2.92, 7.106], [6.008, 4.26, 5.057], [3.983, 5.637, 1.016], [3.976, 7.025, 3.032], [6.006, 8.371, 2.957], [6.013, 9.856, 1.032], [3.996, 5.656, 5.077], [3.975, 7.025, 7.122], [5.989, 8.399, 7.198], [6.01, 9.851, 5.063], [0.008, 0.005, 9.142], [0.016, 1.432, 11.15], [1.992, 2.859, 11.159], [1.984, 4.257, 9.157], [0.087, 0.091, 13.197], [0.015, 1.432, 15.248], [1.91, 2.943, 15.237], [1.983, 4.263, 13.18], [0.012, 5.656, 9.145], [0.022, 7.022, 11.153], [1.986, 8.456, 11.164], [1.98, 9.85, 9.152], [7.989, 5.68, 13.19], [0.017, 7.03, 15.244], [1.998, 8.476, 15.233], [1.974, 9.847, 13.184], [3.991, 11.226, 9.225], [3.982, 1.442, 11.144], [6.002, 2.836, 11.168], [6.006, 4.258, 9.156], [3.9, 0.009, 13.1], [3.983, 1.43, 15.244], [6.082, 2.92, 15.227], [6.008, 4.26, 13.179], [3.983, 5.637, 9.137], [3.976, 7.025, 11.154], [6.006, 8.371, 11.079], [6.013, 9.856, 9.154], [3.996, 5.656, 13.199], [3.975, 7.025, 15.243], [5.989, 8.399, 15.32], [6.01, 9.851, 13.185], [0.01, 11.29, 17.226], [0.024, 1.463, 19.131], [1.991, 2.849, 19.131], [1.976, 4.292, 17.241], [0.133, 0.115, 21.096], [0.029, 1.464, 23.069], [1.871, 2.967, 23.058], [1.977, 4.287, 21.07], [0.02, 5.64, 17.235], [0.024, 7.035, 19.136], [1.973, 8.43, 19.147], [1.976, 9.858, 17.236], [0.002, 5.667, 21.077], [0.023, 7.033, 23.06], [1.996, 8.456, 23.049], [1.956, 9.852, 21.076], [3.997, 11.164, 17.341], [3.972, 1.463, 19.114], [6.001, 2.823, 19.155], [6.016, 4.285, 17.239], [3.838, 11.288, 20.947], [3.983, 1.46, 23.06], [6.134, 2.937, 23.037], [6.017, 4.287, 21.071], [3.975, 5.614, 17.216], [3.97, 7.031, 19.137], [6.011, 8.312, 19.036], [6.021, 9.851, 17.242], [3.995, 5.64, 21.098], [3.97, 7.032, 23.061], [5.991, 8.34, 23.174], [6.012, 9.876, 21.087], [0.01, 11.29, 24.992], [0.024, 1.463, 26.897], [1.991, 2.849, 26.897], [1.976, 4.292, 25.007], [0.133, 0.115, 28.862], [0.029, 1.464, 30.835], [1.871, 2.967, 30.824], [1.977, 4.287, 28.837], [0.02, 5.64, 25.002], [0.024, 7.035, 26.902], [1.973, 8.43, 26.913], [1.976, 9.858, 25.002], [0.002, 5.667, 28.843], [0.023, 7.033, 30.826], [1.996, 8.456, 30.815], [1.956, 9.852, 28.842], [3.997, 11.164, 25.108], [3.972, 1.463, 26.88], [6.001, 2.823, 26.921], [6.016, 4.285, 25.005], [3.838, 11.288, 28.713], [3.983, 1.46, 30.826], [6.134, 2.937, 30.803], [6.017, 4.287, 28.837], [3.975, 5.614, 24.982], [3.97, 7.031, 26.903], [6.011, 8.312, 26.802], [6.021, 9.851, 25.008], [3.995, 5.64, 28.864], [3.97, 7.032, 30.827], [5.991, 8.34, 30.94], [6.012, 9.876, 28.853]]}, "superlattice_after_relaxing": {"cell_A": [[7.99, 0.0, 0.0], [0.0, 11.3, 0.0], [0.0, 0.0, 31.776]], "symbols": ["Zn", "Se", "Zn", "Se", "Zn", "Se", "Zn", "Se", "Zn", "Se", "Zn", "Se", "Zn", "Se", "Zn", "Se", "Zn", "Se", "Zn", "Se", "Zn", "Te", "Zn", "Se", "Zn", "Se", "Zn", "Se", "Zn", "Se", "Zn", "Te", "Zn", "Se", "Zn", "Se", "Zn", "Se", "Zn", "Se", "Zn", "Se", "Zn", "Se", "Zn", "Se", "Zn", "Se", "Zn", "Se", "Zn", "Se", "Zn", "Te", "Zn", "Se", "Zn", "Se", "Zn", "Se", "Zn", "Se", "Zn", "Te", "Al", "P", "Al", "P", "Al", "P", "Al", "P", "Al", "P", "Al", "P", "Al", "P", "Al", "P", "Al", "P", "Al", "P", "Al", "Sb", "Al", "P", "Al", "P", "Al", "P", "Al", "P", "Al", "Sb", "Al", "P", "Al", "P", "Al", "P", "Al", "P", "Al", "P", "Al", "P", "Al", "P", "Al", "P", "Al", "P", "Al", "P", "Al", "Sb", "Al", "P", "Al", "P", "Al", "P", "Al", "P", "Al", "Sb"], "positions_A": [[0.019, 0.075, 0.869], [0.019, 1.353, 3.006], [1.99, 2.785, 3.033], [1.971, 4.25, 1.046], [0.087, 0.034, 5.073], [0.017, 1.367, 7.134], [1.916, 2.877, 7.121], [1.992, 4.189, 5.055], [0.02, 5.731, 0.902], [0.024, 6.94, 3.031], [1.981, 8.379, 3.043], [1.963, 9.789, 1.01], [7.998, 5.607, 5.071], [0.025, 6.959, 7.128], [2.007, 8.411, 7.112], [1.976, 9.783, 5.056], [4.002, 11.194, 1.071], [3.987, 1.37, 3.04], [6.012, 2.77, 3.03], [6.02, 4.246, 1.014], [3.904, -0.051, 4.995], [3.987, 1.365, 7.138], [6.082, 2.861, 7.115], [6.014, 4.188, 5.05], [3.973, 5.693, 0.883], [3.979, 6.95, 3.016], [6.015, 8.294, 2.986], [6.044, 9.785, 1.051], [4.005, 5.592, 5.068], [3.982, 6.953, 7.125], [5.995, 8.331, 7.204], [6.012, 9.789, 5.073], [0.019, -0.057, 9.157], [0.02, 1.366, 11.173], [1.991, 2.803, 11.18], [1.989, 4.189, 9.167], [0.086, 0.019, 13.22], [0.01, 1.39, 15.28], [1.912, 2.977, 15.359], [1.982, 4.194, 13.209], [0.021, 5.593, 9.159], [0.028, 6.954, 11.172], [1.989, 8.396, 11.187], [1.988, 9.779, 9.163], [7.99, 5.616, 13.213], [0.008, 7.005, 15.272], [1.996, 8.539, 15.378], [1.975, 9.773, 13.213], [3.998, 11.16, 9.237], [3.985, 1.384, 11.149], [6.009, 2.78, 11.19], [6.012, 4.195, 9.169], [3.903, -0.069, 13.083], [3.984, 1.412, 15.198], [6.076, 2.973, 15.364], [6.011, 4.19, 13.211], [3.985, 5.575, 9.154], [3.979, 6.958, 11.176], [6.013, 8.303, 11.083], [6.021, 9.788, 9.161], [3.998, 5.589, 13.221], [3.978, 6.999, 15.272], [5.984, 8.472, 15.424], [6.011, 9.776, 13.185], [0.0, 11.275, 17.308], [0.019, 1.525, 19.138], [1.986, 2.911, 19.136], [1.982, 4.319, 17.24], [0.127, 0.168, 21.096], [0.025, 1.52, 23.062], [1.867, 3.023, 23.054], [1.97, 4.349, 21.073], [0.01, 5.615, 17.291], [0.018, 7.097, 19.119], [1.973, 8.492, 19.149], [1.983, 9.929, 17.265], [-0.004, 5.73, 21.069], [0.018, 7.094, 23.051], [1.992, 8.513, 23.048], [1.951, 9.907, 21.08], [3.991, 11.219, 17.345], [3.966, 1.529, 19.093], [5.995, 2.879, 19.171], [5.999, 4.316, 17.267], [3.833, 11.338, 20.924], [3.979, 1.513, 23.04], [6.13, 2.993, 23.035], [6.013, 4.347, 21.079], [3.975, 5.606, 17.288], [3.965, 7.093, 19.139], [6.0, 8.375, 19.011], [6.002, 9.928, 17.235], [3.991, 5.697, 21.099], [3.966, 7.091, 23.055], [5.986, 8.399, 23.17], [6.008, 9.926, 21.077], [0.005, 11.344, 24.979], [0.021, 1.518, 26.876], [1.99, 2.9, 26.884], [1.973, 4.349, 25.0], [0.134, 0.173, 28.839], [0.035, 1.526, 30.79], [1.883, 2.972, 30.758], [1.98, 4.344, 28.819], [0.015, 5.697, 24.987], [0.021, 7.092, 26.885], [1.972, 8.486, 26.9], [1.972, 9.916, 24.995], [0.002, 5.714, 28.818], [0.026, 7.075, 30.778], [1.994, 8.442, 30.725], [1.957, 9.916, 28.826], [3.993, 11.221, 25.096], [3.969, 1.515, 26.874], [5.997, 2.875, 26.906], [6.011, 4.341, 24.999], [3.835, 11.356, 28.723], [3.982, 1.482, 30.868], [6.127, 2.927, 30.722], [6.012, 4.343, 28.818], [3.972, 5.671, 24.97], [3.969, 7.09, 26.885], [6.008, 8.374, 26.806], [6.017, 9.909, 25.006], [3.994, 5.694, 28.838], [3.966, 7.075, 30.784], [5.992, 8.321, 30.875], [6.008, 9.945, 28.861]]}, "run_times": ["r²SCAN+rVV10 relaxation of a strained layer in VASP, 2 runs (32 atoms): 1,372 to 1,434 s each on 16 vCPUs (AMD EPYC).", "r²SCAN and HSE06 levels of a strained layer in VASP, 2 runs (32 atoms): 561 to 1,614 s each on 16 vCPUs (AMD EPYC, Intel Xeon).", "r²SCAN levels of a strained layer, without and with spin–orbit coupling, in VASP, 2 runs (32 atoms): 550 to 1,234 s each on 16 vCPUs (AMD EPYC).", "r²SCAN relaxation of the superlattice in VASP (128 atoms): 2,676 s on 60 vCPUs (AMD EPYC)."]}